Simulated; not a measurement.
{"formula": "Ca3Pd7Ga2", "space_group": "R-3m", "property": "relaxed structure and formation energy", "method": {"name": "r²SCAN", "program": "dft", "known_error": "On alloys and other crystals with few anions or none in our tests, it missed measured formation enthalpies by 0.05 eV per atom and volumes by 1.5% on average. Its competing phases and elements may have used any of our builds. Put on one zero, their energies agreed within 0.13 meV per atom in nine of ten, but about one magnetic run in fifty ended in another state."}, "notes": ["A learned potential took the relaxation's first steps, and DFT finished it. No distortion of lower symmetry was looked for, except any that an order of spins or orbitals brings, so the crystal may be unstable against one.", "The hull is built from a list of measured and predicted phases of these elements, in the same method. Most of those were relaxed by a learned potential and then loosely by DFT, which in a few left the potential's cell as it was.", "In our tests the cohesive energies of 22 transition metals missed by 0.4 eV per atom on average, and a compound carries its elements' errors in proportion.", "The states at the Fermi level are averaged over about 0.1 eV.", "A label such as Ca1 counts that element's sites, in the structure's order.", "The formation energy is relative to fcc Ca, fcc Pd (ferromagnetic in r²SCAN, unlike the real metal; the moments lower that metal by about 10 meV per Pd atom) and α-Ga.", "Our list of phases has no other structure of this formula, so none was compared."], "values": {"formation_energy_eV_per_atom": -0.761, "energy_above_hull_meV_per_atom": 6, "cohesive_energy_eV_per_atom": 4.15, "band_gap_eV": 0.0, "states_at_fermi_level_per_eV_per_atom": 0.33, "unenhanced_sommerfeld_coefficient_mJ_per_K2_per_mol_of_atoms": 0.77, "density_g_per_cm3": 7.55, "volume_Å3_per_atom": 18.41, "magnetic_order": "none", "dimensions_of_bonding": 3, "is_polar": false, "nearest_neighbours_Å": {"Pd–Ga": 2.51, "Pd–Pd": 2.73, "Ca–Pd": 3.18, "Ca–Ga": 3.21}, "neighbours": {"Ca1": "6 Ga at 3.21 Å, 12 Pd at 3.38 Å and 2 Ca at 3.49 Å", "Ca2": "12 Pd (6 at 3.18 and 6 at 3.27 Å) and 4 Ca (3 at 3.46 and 1 at 3.49 Å)", "Pd1": "6 Pd at 2.73 Å and 6 Ca at 3.27 Å [icosahedron]", "Pd2": "2 Ga at 2.51 and 2.52 Å, 5 Pd (1 at 2.73, 2 at 2.77 and 2 at 2.78 Å) and 5 Ca (2 at 3.18, 1 at 3.27 and 2 at 3.38 Å)", "Ga": "6 Pd (3 at 2.51 and 3 at 2.52 Å), 3 Ca at 3.21 Å and 3 Ga at 3.21 Å"}, "lowest_mixture_of_other_formulas": [{"formula": "CaPd2", "space_group": "Fd-3m", "share_of_atoms": 0.5, "formation_energy_eV_per_atom": -0.716, "structure_is_from": "the Materials Project"}, {"formula": "CaPd3Ga2", "space_group": "Imma", "share_of_atoms": 0.5, "formation_energy_eV_per_atom": -0.818, "structure_is_from": "our own calculations"}], "energy_above_that_mixture_meV_per_atom": 6}, "structure": {"cell": {"a": 5.551, "c": 24.83}, "sites": [["Ca", "3a", 0, 0, 0], ["Ca", "6c", 0, 0, 0.1407], ["Pd", "3b", 0, 0, 0.5], ["Pd", "18h", 0.1663, 0.8337, 0.2555], ["Ga", "6c", 0, 0, 0.3332]], "relaxed_in": "r²SCAN", "before_relaxation": {"source": "a calculated one from the Alexandria database", "space_group": "R-3m", "cell": {"a": 5.604, "c": 25.053}, "sites": [["Ca", "3a", 0, 0, 0], ["Ca", "6c", 0, 0, 0.1403], ["Pd", "3b", 0, 0, 0.5], ["Pd", "18h", 0.1661, 0.8339, 0.2553], ["Ga", "6c", 0, 0, 0.3333]]}}, "notes_on_the_results": {"notes": ["The relaxed crystal is itself among the listed phases, one from Alexandria.", "No lower state came from starting with parallel spins."]}, "run_times": {"relaxation_and_ground_state": ["The learned potential PET-MAD, first guess at the structure, which DFT may not use (12 atoms): 10 s on 4 vCPUs (Intel Xeon).", "r²SCAN single point, 5 runs (12 atoms): from 10 s (49 k-points, spin-polarised) to 24 s (450 k-points) on 4 vCPUs (AMD EPYC), summing to 83 s.", "r²SCAN relaxation (12 atoms, 196 k-points, 5 steps): 10 s on 16 vCPUs (AMD EPYC).", "r²SCAN single point with band energies (12 atoms, 196 k-points, bands at 150 k-points): 14 s on 16 vCPUs (AMD EPYC).", "Together these used 13 vCPU-minutes."]}}